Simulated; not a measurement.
{"material": "amorphous Zn₇₁Si₂₉ oxide", "family": "amorphous oxide semiconductors", "design": {"base": "Zn", "second": "Si", "second_percent": 29, "third": null, "third_percent": 0, "fourth": null, "fourth_percent": 0}, "nominal_atomic_percent": {"O": 56.33, "Si": 12.66, "Zn": 31.0}, "method": "The learned potential PET-MAD-S 1.6 cooled 6 melts of about 102 atoms (starting temperature 3500 to 4300 K) at 76 to 94 K/ps, with its pressure corrected to DFT's, to 45% of their starting temperature, and then to 300 K in a few ps. r²SCAN+rVV10 then relaxed each glass's atoms and volume at 0 K. Springs kept the hot anions from pairing. So fast a quench leaves more disorder than a real glass has, and the composition may really crystallise or unmix. VASP then calculated the cells in r²SCAN+rVV10 at one k-point, without spin. A cell counts as relaxed if no force is over 0.15 eV/Å. A learned potential proposes how the ions follow a strain or a field, and directions in which it slides are pinned. That can leave one cell's modulus a fifth too high. The moduli are Voigt's averages, an upper bound. Neighbours are counted within 1.32 times the cation's usual distance to its three nearest anions, and their means are over the cations. The mean bond length averages each kind of bond's median. The formation energy is from the elements' crystals and molecules, whose runs had their own cutoff and k-meshes, with no correction. The electrons' responses are plain r²SCAN's. ε∞ is from our DFT code, by perturbation theory on a 3×3×3 mesh, with the cells as VASP had relaxed them. The ions' part of κ is VASP's, with Born charges from a finite field at one k-point. The spectrum is VASP's, of independent electrons on a 3×3×3 mesh, with the empty bands raised by HSE06's shift. Tauc's line is fitted where α is 30,000 to 200,000 per cm, and no gap is given where it ends well below the cells' lowest transitions. The index is at 633 nm, from our DFT code's ε∞, with that spectrum's dispersion.", "check_against_measurements": {"summary": "Against measurements on dense films and bulk glasses of oxides and oxynitrides, this method's mean error, and its root-mean-square error in a change, were: density 1% low and 5% (45 cases); Young's modulus 18% low and 21% (29 cases); index 1% high and 3% (34 cases); dielectric constant κ 3% low and 37% (76 cases); Tauc gap 13% low and 23% (31 cases, and 1 with no value). Over amorphous materials of all sorts, they were 1% high and 2% for 50 bond lengths, and 1% high and 13% for 53 coordination numbers. No formation energy or thermal conductivity was compared. Those cases had ε∞ from VASP's finite field at one k-point, so the index and κ with our DFT code's ε∞ haven't been compared with measurements.", "properties": {"density": {"bar": "met", "least_change_taken_as_resolved": "12%"}, "Young's modulus": {"bar": "missed, with an error in a change of 21% (23% among films), against a bar of 11% and 64% for predicting no change", "least_change_taken_as_resolved": "26%"}, "refractive index": {"bar": "missed, with an error in a change of 4.1% among films, against a bar of 3.5% and 19% for predicting no change", "least_change_taken_as_resolved": "7%"}, "dielectric constant κ": {"bar": "missed, with an error in a change of 37% (45% among films), against a bar of 15% and 90% for predicting no change", "least_change_taken_as_resolved": "57%"}, "mean bond length": {"bar": "missed, with an error in a change of 2.7% among films, against a bar of 2% and 22% for predicting no change", "least_change_taken_as_resolved": "4%"}, "mean coordination number": {"bar": "missed, with an error in a change of 13% (15% among films), against a bar of 10% and 69% for predicting no change", "least_change_taken_as_resolved": "17%"}}}, "density_g_per_cm3": {"mean": 4.464, "standard_error": 0.062, "cells": 6}, "youngs_modulus_gpa": {"mean": 89.605, "standard_error": 3.106, "cells": 6}, "refractive_index": {"mean": 1.817, "standard_error": 0.01, "cells": 4}, "static_dielectric_constant": {"mean": 9.511, "standard_error": 0.531, "cells": 4}, "mean_coordination": {"mean": 4.16, "standard_error": 0.024, "cells": 6}, "mean_bond_length_angstrom": {"mean": 1.889, "standard_error": 0.002, "cells": 6}, "formation_energy_ev_per_atom": {"mean": -2.106, "standard_error": 0.01, "cells": 6}, "reuss_lower_bound_on_youngs_modulus_gpa": 83.286, "neighbours": {"O": {"Si": {"number": 0.905, "median_distance_angstrom": 1.633}, "Zn": {"number": 2.318, "median_distance_angstrom": 1.988}}, "Si": {"O": {"number": 4.013, "median_distance_angstrom": 1.633}}, "Zn": {"O": {"number": 4.221, "median_distance_angstrom": 1.988}}}, "notes_on_the_results": {"remarks": ["HSE06's highest filled and lowest empty levels at Γ, which may be a defect's, lie 3.41, 3.20, 3.84, 3.59 eV apart in the cells. It puts the six levels on each side of the gap 1.34 eV further apart, on average, than r²SCAN does.", "No Tauc gap is given, since the fitted line ends below the cells' lowest transitions.", "The cells' own indices are 1.795, 1.812, 1.819, 1.842, and those cells' mean density is 4.413 g/cm³."]}, "run_times": ["r²SCAN response to a field in our DFT code, 4 runs (101 to 103 atoms): 27 to 34 s each on one H100."]}